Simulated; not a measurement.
{"formula": "CsGdZnSe3", "space_group": "Cmcm", "property": "band gap", "method": {"name": "HSE06, without phonons or spin–orbit coupling", "program": "dft", "known_error": "In our tests on 150 semiconductors to which it gave 1 to 4 eV, HSE06 missed the measured gap by 0.3 eV on average, and was up to about 1 eV too narrow in ionic ones."}, "notes": ["Whether the gap is direct is judged in the zone of the magnetic cell, which is twice as large as the crystal's primitive cell and folds its bands.", "HSE06 with spin–orbit coupling isn't set up here for magnets.", "The remaining notes are on the crystal's structure and ground state.", "r²SCAN+rVV10 can choose the wrong magnetic order, or give one to a crystal that really has none."], "values": {"band_gap_eV": 3.04, "gap_type": "indirect", "least_direct_gap_eV": 3.09, "band_gap_with_spin_orbit_eV": null}, "structure": {"cell": {"a": 4.159, "b": 15.771, "c": 10.997}, "sites": [["Cs", "4c", 0, 0.2592, 0.25], ["Gd", "4a", 0, 0, 0], ["Zn", "4c", 0, 0.5407, 0.25], ["Se", "4c", 0, 0.9459, 0.25], ["Se", "8f", 0, 0.38, 0.5608]], "relaxed_in": "r²SCAN+rVV10", "starting_structure": "a measured one from the Crystallography Open Database"}, "ground_state": {"method": "r²SCAN+rVV10", "program": "dft", "energy_above_hull_meV_per_atom": 0, "band_gap_eV": 2.58, "magnetic_order": "antiferromagnetic"}, "run_times": {"this_property": ["HSE06 single point with band energies (24 atoms, 12 k-points, bands at 8 k-points, spin-polarised): 1.8 min on 32 vCPUs (AMD EPYC).", "PBEsol+U single point (24 atoms, 4 k-points, spin-polarised): 18 s on 4 vCPUs (AMD EPYC).", "HSE06 single point (24 atoms, 12 k-points, spin-polarised): 3.7 min on 32 vCPUs (AMD EPYC).", "Together these used 2.9 vCPU-hours."]}}